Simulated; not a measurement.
{"formula": "La3Ge2S8Cl", "space_group": "C2/c", "property": "electric field gradients and quadrupole couplings", "method": {"name": "r²SCAN", "program": "dft", "known_error": "In our tests on 74 crystals, 83 quadrupole couplings of various elements lay typically 10% from the measured ones, and within 25% four times in five, though small ones can be far off."}, "notes": ["The gradients are for atoms at rest. Vzz is the tensor's principal value of largest size. A coupling is the size of eQVzz/h, for the isotope's tabulated quadrupole moment Q (Stone, IAEA, INDC(NDS)-0833, 2021). A site's number counts its element's sites in the structure's order.", "The remaining notes are on the crystal's structure and ground state.", "The gap in r²SCAN is typically 20 to 30% too narrow, by our tests."], "caution": "Some of these results are doubtful; see the notes after them.", "structure": {"cell": {"a": 15.943, "b": 7.872, "c": 11.18, "beta": 98.17}, "sites": [["La", "4e", 0, 0.1299, 0.25], ["La", "8f", 0.1936, 0.379, 0.6828], ["Ge", "8f", 0.1586, 0.0335, 0.0261], ["S", "8f", 0.0633, 0.1633, 0.5437], ["S", "8f", 0.1459, 0.0904, 0.8318], ["S", "8f", 0.1466, 0.2533, 0.1438], ["S", "8f", 0.2138, 0.4263, 0.4138], ["Cl", "4e", 0, 0.4978, 0.25]], "relaxed_in": "r²SCAN", "starting_structure": "a guess, made by putting other elements into another crystal's structure, and relaxing or resizing it with learned potentials"}, "values": {"sites": {"La1": {"Vzz_1e21_V_per_m2": 11.3, "asymmetry": 0.85, "isotope": "139La", "quadrupole_coupling_size_MHz": 56.3, "highest_NQR_line_MHz": 11.1}, "La2": {"Vzz_1e21_V_per_m2": -8.32, "asymmetry": 0.87, "isotope": "139La", "quadrupole_coupling_size_MHz": 41.5, "highest_NQR_line_MHz": 8.16}, "Ge": {"Vzz_1e21_V_per_m2": -2.27, "asymmetry": 0.13, "isotope": "73Ge", "quadrupole_coupling_size_MHz": 10.7, "highest_NQR_line_MHz": 1.79}, "S1": {"Vzz_1e21_V_per_m2": 14.0, "asymmetry": 0.19, "isotope": "33S", "quadrupole_coupling_size_MHz": 23.4, "highest_NQR_line_MHz": 11.8}, "S2": {"Vzz_1e21_V_per_m2": 12.6, "asymmetry": 0.05, "isotope": "33S", "quadrupole_coupling_size_MHz": 21.2, "highest_NQR_line_MHz": 10.6}, "S3": {"Vzz_1e21_V_per_m2": 13.4, "asymmetry": 0.09, "isotope": "33S", "quadrupole_coupling_size_MHz": 22.4, "highest_NQR_line_MHz": 11.2}, "S4": {"Vzz_1e21_V_per_m2": 11.8, "asymmetry": 0.27, "isotope": "33S", "quadrupole_coupling_size_MHz": 19.8, "highest_NQR_line_MHz": 10.0}, "Cl": {"Vzz_1e21_V_per_m2": -5.21, "asymmetry": 0.13, "Vzz_axis": "at 90° to its shortest bond (to La)", "isotope": "35Cl", "quadrupole_coupling_size_MHz": 10.3, "highest_NQR_line_MHz": 5.16}}}, "ground_state": {"method": "r²SCAN", "program": "dft", "energy_above_hull_meV_per_atom": 0, "magnetic_order": "none"}, "notes_on_the_results": {"notes": ["By Löwdin's projections, Cl's p orbital along the axis of Vzz holds 1.91 electrons, and the two across it 1.81 each on average. These counts move charge from anions to cations, so they compare only between sites with like neighbours, and to about 0.03 electron. In our tests an imbalance of under 0.2 electron followed the gradient poorly.", "Where the asymmetry is near 1, Vzz's sign and axis say little."]}, "run_times": {"this_property": ["r²SCAN single point with electric field gradients (28 atoms, 64 k-points): 27 s on 16 vCPUs (Intel Xeon).", "r²SCAN single point (28 atoms, 64 k-points): 43 s on 16 vCPUs (Intel Xeon).", "Together these used 19 vCPU-minutes."]}}